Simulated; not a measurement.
{"formula": "Ga4AsP3", "space_group": "P-43m", "property": "effective masses", "method": {"name": "r²SCAN without spin–orbit coupling or phonons, as the bare bands' conductivity masses, averaged over each edge's carriers at 300 K", "program": "The DFT code and BoltzTraP2 26.3.1", "known_error": "In our tests against HSE06 with spin–orbit coupling, r²SCAN's mean masses were 8% off for the electrons of 12 semiconductors and 13% off for the holes of nine, which were mostly too light."}, "notes": ["The distance to the next band is the least at one k-point, among the states within 0.1 eV of the edge.", "A density-of-states mass gives the effective density of states at 300 K, and can lie under the conductivity mass where a band isn't parabolic.", "Spin–orbit coupling splits a degenerate valence top, and in our tests on nine cubic crystals made the holes' density-of-states mass 1.8 times lighter.", "The remaining notes are on the crystal's structure and ground state.", "The gap in r²SCAN is typically 20 to 30% too narrow, by our tests."], "structure": {"cell": {"a": 5.505}, "sites": [["Ga", "4e", 0.2542, 0.2542, 0.2542], ["As", "1a", 0, 0, 0], ["P", "3c", 0, 0.5, 0.5]], "relaxed_in": "r²SCAN", "starting_structure": "an ordered model of a disordered alloy, made by putting other elements into a structure from the Materials Project or the Crystallography Open Database and relaxing it with the learned potential PET-OMat"}, "values": {"electron_mass_mₑ": 0.39, "electron_density_of_states_mass_mₑ": 0.35, "effective_density_of_conduction_states_at_300_K_per_cm3": 5.1e+18, "conduction_bottom_at": "Γ", "distance_to_the_next_conduction_band_eV": 0.3, "hole_mass_mₑ": 0.4, "hole_density_of_states_mass_mₑ": 1.3, "effective_density_of_valence_states_at_300_K_per_cm3": 3.9e+19, "valence_top_at": "Γ", "distance_to_the_next_valence_band_eV": 0.0}, "ground_state": {"method": "r²SCAN", "program": "dft", "energy_above_hull_meV_per_atom": 6, "magnetic_order": "none"}, "notes_on_the_results": {"notes": ["Three bands meet at the valence top."]}, "run_times": {"this_property": ["r²SCAN single point with band energies, 3 runs (8 atoms, 54 k-points): from 4 s (bands at 1 k-point) to 12 s (bands at 109 k-points) on 4 vCPUs (AMD EPYC), summing to 21 s.", "r²SCAN single point with band energies, 4 runs (8 atoms, 54 k-points): from 8 s (bands at 320 k-points) to 11 s (bands at 244 k-points) on 16 vCPUs (AMD EPYC), summing to 36 s.", "BoltzTraP2, band interpolation and Boltzmann transport (8 atoms, 10 bands, 559 irreducible k-points): 28 s on 4 vCPUs (AMD EPYC).", "Together these used 13 vCPU-minutes."]}}